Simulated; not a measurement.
{"formula": "Cs2InTiBr6", "space_group": "C2/m", "property": "effective masses", "method": {"name": "r²SCAN+U+rVV10 without spin–orbit coupling or phonons, as the bare bands' conductivity masses, averaged over each edge's carriers at 300 K", "program": "The DFT code and BoltzTraP2 26.3.1"}, "notes": ["A carrier's mass is the harmonic mean over directions.", "The distance to the next band is the least at one k-point, among the states within 0.1 eV of the edge.", "A density-of-states mass is that of one band with both spins which would hold as many carriers.", "Spin–orbit coupling on its heavy atoms can change the masses markedly.", "The moments are held in their order, which a real crystal may have lost at 300 K. Another order, even of nearly the same energy, can halve or double a heavy mass.", "Values are capped at 50 mₑ. A heavier mass is only rough, and the interpolation's noise can make it far too light.", "These masses can depend strongly on the U, and with the same U two codes differed by a quarter in one of our tests. Real carriers in such a crystal may hop as small polarons, which are left out.", "Coordinates of k are in the reciprocal axes of the conventional cell.", "The remaining notes are on the crystal's structure and ground state.", "In our tests on five chlorides and bromides, the gap in r²SCAN with a U was up to 1.5 eV too narrow.", "r²SCAN+U+rVV10 can choose the wrong magnetic order, or give one to a crystal that really has none.", "A U can give moments to a compound with one d electron that really has none, as it does the metal SrVO₃, and VO₂, whose ions really pair.", "With a U, an order of the d orbitals can distort a crystal far more than it really does."], "caution": "Some of these results are doubtful; see the notes after them.", "values": {"electron_mass_mₑ": 6.4, "electron_masses_by_direction_mₑ": {"along b": 2.2, "along a": "over 50", "normal to the ab plane": "over 50"}, "electron_density_of_states_mass_mₑ": 4.1, "effective_density_of_conduction_states_at_300_K_per_cm3": 2.1e+20, "conduction_bottom_at": "zone-boundary point k = (1, 0, 0)", "distance_to_the_next_conduction_band_of_its_spin_eV": 0.06, "distance_to_the_conduction_bottom_of_the_other_spin_eV": 0.26, "hole_mass_mₑ": 1.6, "hole_masses_by_direction_mₑ": {"normal to the ab plane": 0.97, "along a": 2.4, "along b": 2.7}, "hole_density_of_states_mass_mₑ": 3.4, "effective_density_of_valence_states_at_300_K_per_cm3": 1.6e+20, "valence_top_at": "Γ", "distance_to_the_next_valence_band_of_its_spin_eV": 0.0, "distance_to_the_valence_top_of_the_other_spin_eV": 0.0}, "structure": {"cell": {"a": 13.382, "b": 7.607, "c": 15.568, "beta": 107.73}, "sites": [["Cs", "4i", 0.1312, 0, 0.3949], ["Cs", "4i", 0.2997, 0, 0.9056], ["In", "4i", 0.4165, 0, 0.2437], ["Ti", "2a", 0, 0, 0], ["Ti", "2d", 0, 0.5, 0.5], ["Br", "4i", 0.1958, 0, 0.1], ["Br", "4i", 0.3716, 0, 0.599], ["Br", "8j", 0.04, 0.2373, 0.8959], ["Br", "8j", 0.1149, 0.2582, 0.6021]], "relaxed_in": "r²SCAN+U+rVV10 (U = 1.4 eV on Ti)", "starting_structure": "a calculated one from the Alexandria database"}, "ground_state": {"method": "r²SCAN+U+rVV10", "program": "dft", "energy_above_hull_meV_per_atom": 51, "magnetic_order": "ferrimagnetic", "kind_of_order_is_decided_in_this_method": false}, "notes_on_the_results": {"notes": ["Electrons, whose edge lies at the zone-boundary point k = (1, 0, 0): 2.21 mₑ along b, 84 along a and 710 normal to the ab plane, with a harmonic mean of 6.43. Their density-of-states mass, that of one band with both spins which would hold as many carriers as all their valleys do, is 4.13 mₑ. At the edge's own wavevector, the next band of its spin lies 0.19 eV higher. Among the states within 0.1 eV of the edge, that vertical distance falls to about 0.06 eV. The other spin's edge lies about 0.26 eV higher.", "The valence band comes within 0.02 eV of its top at the zone-boundary point k = (1, 0, 0) too.", "HSE06 puts the conduction bottom at Γ, so the electrons' masses may differ from these.", "The remaining notes are on the crystal's structure and ground state.", "The crystal's relaxation began in space group R-3m with 20 atoms in the primitive cell, and didn't keep that symmetry.", "The magnetic order is undecided, since the lowest states are too close to rank with confidence. Its opposed Ti moments are equal, as in an antiferromagnet, and it counts as ferrimagnetic only because no symmetry relates their sites. The spins lie 7.6 Å or more apart and hardly couple, so they would be paramagnetic at all but the lowest temperatures."], "on_the_method": {"known_error": "We have no test on magnets or on bands as narrow as its electrons', whose masses depend strongly on the functional and the U, and whose real carriers often hop as small polarons."}}, "run_times": {"this_property": ["r²SCAN+U+rVV10 single point with band energies, 6 runs (20 atoms, 64 k-points, spin-polarised): from 37 s (bands at 23 k-points) to 4.6 min (bands at 169 k-points) on 16 vCPUs (Intel Xeon), summing to 15 min.", "BoltzTraP2, band interpolation and Boltzmann transport (20 atoms, 10 bands, 467 irreducible k-points): 10 s on 4 vCPUs (AMD EPYC).", "Together these used 4.1 vCPU-hours."]}}